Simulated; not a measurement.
{"film": "amorphous In–Ga–Zn oxide (In:Ga:Zn = 3:1:2)", "defect": "one added F", "series": "Added F atoms in amorphous In–Ga–Zn oxide (In:Ga:Zn = 3:1:2), from site to site", "method": "Plane-wave PAW DFT in our DFT code, at the one k-point (¼, ¼, ¼) and at the film's own fixed lattice. r²SCAN found the structures, with the middle of a smooth cutoff at 330 eV in the searches and then at 540 eV. HSE06, DD-PBE0 and HISS are single points at those structures, at 510 eV. DD-PBE0 has 1/ε∞ = 0.26 of exact exchange, by the film's calculated ε∞, and HISS is a double range-separated hybrid. An even number of electrons was relaxed without spin, and then tested for a lower magnetic state in r²SCAN, but not in the hybrids. \"HSE06, relaxed\" is no single point, but has each structure converged again in HSE06. At each charge DFT relaxed starting structures about the site. Where a first round of those gave a form of the wanted sort, with an even number of electrons, a learned potential proposed more. The lowest form of that sort was taken, which needn't be the lowest in the cell. Where hops were searched, it then settled, step by step, into any lower minimum that it reaches with its charge kept, either over less than 0.2 eV or, if that minimum is no hop away, by a way no higher than its lowest hop. The film wasn't annealed about it. Only the ion F⁻ was searched, between the film's atoms or in the place of an O that it pushes out. The first starts lay within about 3.5 Å of the chosen O, and were followed wherever they relaxed to. A formation energy has the Fermi level at the same method's conduction edge, counts F from ½F₂ at rest, and has Kumagai and Oba's correction for a charge's images. The edges are from a 2×2×2 mesh through Γ. Electrons that spread over more than a quarter of the atoms are the band's, and give no value. Atoms' charges and spins, lengths and harmonic wavenumbers are r²SCAN's, the last with all but the defect's own atoms held. A free energy adds the ideal gases, those atoms' modes and an O₂'s spin states, less the chosen O's three modes for each O of the film that those atoms include or replace, and no other change in the film's vibrations or edges. To see whether the glass itself had relaxed, each of r²SCAN's forms was undone and relaxed, which can miss a gain. A form one hop away wasn't, and may include one. It's the end of a hop that was recorded, and others may end lower. In, Ga and Zn count as bonded to O, F or N within 2.65, 2.35 and 2.5 Å, and to Cl within 0.35 more. Two anions are bonded within 2.1 Å, or 2.3 with Cl. A metal's count of O leaves out an added O₂. Its bond to O is broken or made if it passes that length by 0.15 Å on both sides. Coordinates are in Å from the middle of the defect's anions, or from the O that has most of a lone hole, as are a form's distances to the chosen site and to other forms. The film's change leaves out any atom that is added or taken out, with its bonds.", "film's_making": "The film is modelled by 7 cubic, periodic and stoichiometric cells of 168 atoms, with no surface and no hydrogen of their own. A learned potential cooled each from a melt, at 10 K/ps from 1,900 to 700 K, at no pressure. 1 more of this film's cells was dropped for beginning to crystallise. r²SCAN relaxed the cells to zero pressure, though a cube keeps a shear stress of about 1 GPa, and aged them: it put a vacancy (neutral, and +2) or a proton at each O, or a hydride beside each metal atom, relaxed, undid that and relaxed again, and kept any form that was over 0.04 eV lower with no O–O or metal–metal bond. A wider search can still find lower ones. A sputtered or ALD film isn't made so, and its structure may differ.", "known_errors": "At 30 sites of ten such defects in three compositions, r²SCAN's search was repeated with up to twice the starts and other random shakes. Of their 55 forms, 51 kept their energy within 0.05 eV. The other four differed by 0.3 to 0.5 eV (20 to 35% of r²SCAN's mean gap), two each way, so a search can miss a lower form. In cells four times as large, relaxed again in r²SCAN at the lower cutoff and with no new search, 55 formation energies moved by 0.13 eV, and 39 levels by 0.12 (root mean squares; both about 9% of that gap). Those of charged added O, of two holes and of two trapped electrons moved by up to 0.5. At the same structures, 16 r²SCAN levels differed in VASP by 0.04 eV, and 47 formation energies by 0.08 (root mean squares; 3 and 6% of that gap).", "lab_check": "No energy or level of this defect in an amorphous film was compared with a measurement, so those and their trends with composition are unchecked. In crystals, the enthalpies of making ZnF₂ and GaF₃ from their metals' oxides and F₂, with O₂ given off, were compared with measured ones, at 298 K and with r²SCAN's harmonic modes. HSE06's were 2.5% off (0.05 eV for each F; a root mean square), within our bar of 0.2 eV, r²SCAN's and DD-PBE0's 3%, and HISS's 6%. HSE06's gap of amorphous InGaZnO₄ is 21% under measured ones, and DD-PBE0's and HISS's are 8 to 9% over.", "cell": {"atoms": "In36 Ga12 Zn24 O96", "side_Å": 12.89, "film's_density_g/cm³": 6.19}, "site": "cell 7, site 147, an O that was chosen at random, apart from its cell's others", "cell's_gap_eV": {"r²SCAN": 1.17, "HSE06": 2.23, "DD-PBE0": 3.02, "HISS": 3.18, "HSE06, relaxed": 2.19}, "calculated_static_permittivity_in_the_correction": 13.9, "charges": [{"charge": "−1", "starting_structures": "45", "it_is": "a fluoride ion", "its_anions": [{"atom": "F", "its_metals_(and_how_many_O_each_has)": "Zn at 1.93 Å (3 O), Zn at 2.09 Å (4 O), Zn at 2.16 Å (3 O)", "Bader_charge_e": -0.78}], "from_the_chosen_site_Å": 4.98, "film's_change": {"furthest_move": "O by 1.09 Å", "move_over_0.5_Å": "2 O, 1 Zn and 1 In", "bonds_broken": "1 In–O and 3 Zn–O", "bonds_made": "2 In–O and 1 Zn–O"}, "atoms_within_3.5_Å_xyz": "F 0.00 0.00 0.00; Zn -1.90 -0.27 -0.26; Zn 1.28 0.46 -1.59; Zn 0.29 1.99 0.78; O 1.42 2.26 -0.69; O -1.80 -0.83 -2.11; O -1.32 1.97 1.74; O 0.22 -0.21 3.04; O 2.79 -0.52 1.36; O 1.27 -1.17 -2.72; O -1.03 -2.93 1.40; O 0.24 1.42 -3.11; O -3.24 1.15 -0.25", "its_own_atoms'_wavenumbers_cm⁻¹": [390, 249, 224], "formation_energy_eV": {"r²SCAN": -3.33, "HSE06": -3.29, "DD-PBE0": -3.66, "HISS": -4.02, "HSE06, relaxed": -3.3}, "of_which_the_images'_correction_in_r²SCAN_eV": 0.07, "to_add_for_a_free_energy_eV": {"against": "1 bar of F₂", "100 °C": 0.33}}], "notes": ["At charge −1, the film doesn't go back once the defect is undone, but in r²SCAN stays 0.30 eV over where it began."], "note_on_the_runs": "A run of rough relaxations has up to four, with the time of all and the steps of the longest.", "run_times": ["rough r²SCAN relaxations of a search, in our DFT code, 13 runs (168 to 169 atoms): 210 to 1,887 s each on 4 vCPUs (AMD EPYC, Intel Xeon).", "relaxations with a learned potential, and not DFT (169 atoms): 7 s on one shared H100.", "r²SCAN relaxation and single point, in our DFT code, 2 runs (168 to 169 atoms): 525 to 549 s each on 8 vCPUs (Intel Xeon).", "single points in HSE06, DD-PBE0, HISS, with the search for lower states, in our DFT code (169 atoms): 55 s on one H100.", "HSE06 relaxation and single point, in our DFT code (169 atoms): 36 s on one H100.", "r²SCAN force constants by finite differences, in our DFT code, 2 runs (168 to 169 atoms): 235 to 410 s each on 8 vCPUs (AMD EPYC, Intel Xeon).", "the molecule F₂ in each method, with its modes, in our DFT code (2 atoms): 148 s on 8 vCPUs (AMD EPYC).", "rough r²SCAN relaxations of a search, in our DFT code (168 atoms): 68 s on 8 vCPUs (AMD EPYC).", "r²SCAN relaxation and single point, in our DFT code (168 atoms): 12 s on one H200.", "single points in HSE06, DD-PBE0, HISS, with the search for lower states, in our DFT code (168 atoms): 41 s on one H200.", "HSE06 relaxation and single point, in our DFT code (168 atoms): 31 s on one H200.", "single points in r²SCAN, HSE06, DD-PBE0, HISS, with the search for lower states, in our DFT code (168 atoms): 132 s on one H200.", "single points in HSE06, with the search for lower states, in our DFT code (168 atoms): 43 s on one H200."]}